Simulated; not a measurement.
{"formula": "Ca3Ni6PtB2", "space_group": "R-3m", "property": "orbital make-up of the electronic states", "method": {"name": "r²SCAN, with Löwdin's projections of the states", "program": "our DFT code", "known_error": "In our tests on 61 crystals, our DFT code and VASP agreed within 0.05 eV on a centre and 1 point on a share nine times in ten, but another choice of orbitals often changes a share by 10 to 60% of itself, and typically moves a centre by 0.1 eV, or by 0.3 for an early metal's d and 0.7 for a metal's p."}, "notes": ["Our DFT code projects the states on free atoms' orbitals, made orthogonal by Löwdin's method, and our own script averages over energy, so counts and shares are approximate.", "A shell's centre is the mean energy of the middle 80% of its filled states, over all its element's atoms, and its marks are the means around their 10% and 90% points. Its count includes its share of the bonds, so a formally empty shell has one too.", "Energies are from the Fermi level, and states are counted down to −12 eV, or −17 for B 2p. A shell may have gaps between its marks, so its centre is a mean and needn't be a level. Weight in a distant band can pull a mark far out, and the centre too.", "Densities of states are of both spins, and are converged to about 5%, except beside narrow peaks and in dips. Those at the Fermi level are averaged over about 0.1 eV, so beside a steep edge they take in its tail.", "The rest of the states lies in shells that aren't named, such as most elements' outer s, or in no orbital, as between the atoms. Most metals' empty p shells aren't projected on, so their neighbours' counts and shares take in part of that weight.", "The empty d shell of Ca is projected on for the shares, and not for the counts.", "The d shell of Ca is wide enough to take in part of the neighbours' states, so its weight at the Fermi level can be too high.", "These states are calculated without spin–orbit coupling, which would split Pt 5d."], "structure": {"cell": {"a": 5.123, "c": 21.535}, "sites": [["Ca", "3a", 0, 0, 0], ["Ca", "6c", 0, 0, 0.1445], ["Ni", "18h", 0.1629, 0.8371, 0.3959], ["Pt", "3b", 0, 0, 0.5], ["B", "6c", 0, 0, 0.3305]], "relaxed_in": "r²SCAN", "starting_structure": "a calculated one from the Open Quantum Materials Database"}, "values": {"filled_shells": {"Ni 3d": {"electrons_per_atom": 8.9, "centre_eV": -2.05, "lower_mark_eV": -3.9, "upper_mark_eV": -1.0}, "Pt 5d": {"electrons_per_atom": 9.3, "centre_eV": -3.43, "lower_mark_eV": -4.3, "upper_mark_eV": -1.5}, "B 2p": {"electrons_per_atom": 2.8, "centre_eV": -4.3, "lower_mark_eV": -6.1, "upper_mark_eV": -1.5}}, "states_at_the_fermi_level_per_eV_per_atom": 0.18, "mean_states_per_eV_per_atom_in_ranges_from_the_fermi_level": {"−1.5 to 0 eV": 1.18, "−0.3 to 0 eV": 0.18, "0 to 0.3 eV": 0.28, "0 to 1.5 eV": 0.41}, "shares_at_the_fermi_level_percent": {"Ni 3d": 41, "Ca 3d": 16, "B 2p": 15, "Pt 5d": 4, "the rest": 24}, "states_at_the_fermi_level_per_eV_per_atom_of_its_element": {"Ca 3d": 0.12, "Ni 3d": 0.15, "Pt 5d": 0.092, "B 2p": 0.17}}, "ground_state": {"method": "r²SCAN", "program": "our DFT code", "energy_above_hull_meV_per_atom": 0, "magnetic_order": "none"}, "notes_on_the_results": {"notes": ["Within 1.5 eV of the Fermi level the density of states, per eV and atom and averaged over about 0.1 eV, is highest (2.94) at −1.25 eV. It stays above half of that from −2.68 to −1.02 eV, which reaches beyond those 1.5 eV. Within 1.5 eV of the Fermi level it is lowest (0.16) at −0.10 eV."]}, "run_times": {"this_property": ["Our DFT code, r²SCAN single point with density of states, 2 runs (12 atoms, 8×8×8 k-mesh, 15×15×15 k-mesh for the density of states): 33 to 40 s each on 16 vCPUs.", "Of these, the runs added for the analysis of the shells (methods run: r²SCAN) used 8.8 vCPU-minutes.", "Of these, the runs added for the analysis of the Fermi level (methods run: r²SCAN) used 11 vCPU-minutes.", "A calculation may also rest on runs that weren't added for it."]}}